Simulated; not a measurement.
{"formula": "IrSn4", "space_group": "P3_121", "property": "dilute substitutional solute", "of": {"solute": "Pt"}, "method": {"name": "r²SCAN supercell, relaxed in a fixed cell and corrected for its strain", "program": "dft", "known_error": "In pure non-magnetic metals, plain r²SCAN missed 22 measured heats of solution by 0.13 eV on average and up to 0.5, 32 changes of volume by 0.6 Å³ and up to 3.8, with transition metals' the worst, and 18 bindings with a vacancy by 0.07 eV and up to 0.2, and all three heats at saturation were 0.3 to 0.7 eV too high; no compound was checked."}, "notes": ["One atom of Pt took the place of one of Ir or Sn in a supercell of 60 atoms that repeats every 11.0 Å, and the atoms were relaxed in the fixed cell. Each of four unlike sites was calculated.", "An element's sites are numbered in the order in which the structure lists them.", "The values leave out spin–orbit coupling.", "The remaining notes are on the crystal's structure and ground state.", "r²SCAN puts grey tin, the reference for Sn, about 0.1 eV per atom too far below white tin, the metal (against the real difference in Mehl et al., arXiv:2010.07168). So a metal's formation energy can be about 0.1 eV too high for each Sn atom, as our fit to measured intermetallics also finds, with a wide scatter. That changes its energy above the hull only where elemental Sn is a competing phase."], "values": {"replaces": "Ir", "heat_of_solution_from_its_element_eV": -1.07, "chemical_potential_of_the_replaced_atom_for_that_heat_from_its_element_eV": -0.89, "heat_of_solution_at_saturation_eV": 0.38, "change_of_volume_Å3_per_solute_atom": 2.6}, "structure": {"cell": {"a": 6.849, "c": 8.617}, "sites": [["Ir", "3a", 0.3117, 0, "1/3"], ["Sn", "3b", 0.0842, 0, "5/6"], ["Sn", "3b", 0.6289, 0, "5/6"], ["Sn", "6c", 0.2341, 0.4952, 0.9344]], "relaxed_in": "r²SCAN", "starting_structure": "a calculated one from the Materials Cloud three-dimensional crystals database, as copied in the data set Massive Atomic Diversity"}, "ground_state": {"method": "r²SCAN", "program": "dft", "energy_above_hull_meV_per_atom": 13, "magnetic_order": "none"}, "notes_on_the_results": {"notes": ["Its heat of solution on Ir is −1.07 eV, counted from fcc Pt (space group Fm-3m), so dissolving it gives off heat. That is for the growth of the host that favours the solute most, with a chemical potential, counted from the element at 0 K, of −0.89 eV for Ir, in equilibrium with elemental Sn and solid IrSn₂ from the Materials Project. The heat would be −0.23 eV on Sn2, −0.03 eV on Sn1 and 0.41 eV on Sn3, in the growth that favours each. At saturation the heat on Ir is 0.38 eV, with chemical potentials, counted from the elements at 0 K, of −1.45 eV for Pt and −0.89 eV for Ir, in equilibrium with solid IrSn₂ from the Materials Project and solid IrPtSn₄ from OQMD. That heat depends on how stable solid IrPtSn₄ really is, for which only a predicted structure was used. The higher the heat at saturation, the less dissolves.", "With the Pt on Ir, relaxing moves the nearest atoms: 8 Sn by 0.04 Å outwards on average. The Pt ends 0.03 Å off the site, and as nearest neighbours has 8 Sn at 2.77 to 2.92 Å. By the cell's stress and the host's bulk modulus, each atom of Pt would swell the crystal by 2.6 Å³, or 11% of a mean atom's volume. The Pt has next to no moment.", "On Sn2 the Pt would change the volume by +7.4 Å³, ends 1.28 Å off the site, and has 6 Sn at 2.58 to 2.85 Å. On Sn1 it would change the volume by −6.9 Å³, and has 7 Sn at 2.83 to 3.07 Å and 2 Ir at 2.99 Å. On Sn3 it would change the volume by −6.0 Å³, ends 0.54 Å off the site, and has 5 Sn at 2.67 to 2.85 Å and 2 Ir at 2.95 to 3.16 Å.", "No site between the atoms was calculated. Each cell was relaxed again after the Pt had been pushed 0.3 Å off its place, so that no symmetry could hold it. That gained no more than 0.02 eV. A lower form may still have been missed. Zero-point motion and the entropy of vibrations are left out."]}, "run_times": {"this_property": ["Choice of a supercell: 2 s on 16 vCPUs (AMD EPYC).", "r²SCAN single point (15 atoms, 512 k-points): 61 s on 16 vCPUs (AMD EPYC).", "r²SCAN single point, 10 runs: from 23 s (15 atoms, 512 k-points) to 4.9 min (60 atoms, 128 k-points) on 16 vCPUs (AMD EPYC), summing to 22 min.", "r²SCAN relaxation in a fixed cell, 12 runs (60 atoms, 18 k-points): from 60 s (4 steps) to 2.6 min (11 steps) on 16 vCPUs (AMD EPYC), summing to 21 min.", "Together these used 12 vCPU-hours.", "Its runs, timed or not, include those on the perfect crystal, but not any shared ones behind its elements' energies and its competing phases."]}}